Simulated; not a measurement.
{"defect": "a vacancy of O", "passivant": "N", "place": "2.7 Å into the amorphous HfO₂ from interface 1, amorphous HfO₂ under amorphous SiO₂", "stack": "amorphous HfO₂ on amorphous SiO₂", "series": ["the passivants of one O vacancy (at O80, a vacancy of O) in a stack of amorphous HfO₂ on amorphous SiO₂, by the passivant", "N at the O vacancy of amorphous HfO₂ in a stack of amorphous HfO₂ on amorphous SiO₂, by its depth at interface 1, amorphous HfO₂ under amorphous SiO₂"], "model": "The clean cell has 225 atoms and is 11.0 × 11.0 Å in the plane. It repeats 12 Å of amorphous HfO₂ and 12 Å of amorphous SiO₂, with no vacuum. The periodic stack has 12 Å of amorphous HfO₂ and 12 Å of amorphous SiO₂, with two abrupt interfaces and no hydrogen. Both glasses were melted and quenched together, with walls to keep their cations from mixing, on the learned potential NEP89, and then annealed on the learned potential PET-MAD, while a restraint kept the layers from polarising along the normal. This one was chosen from 12 that r²SCAN relaxed, by their energies, gaps, built-in fields and odd coordinations. r²SCAN aged it by keeping whichever of 441 local disturbances lowered it, and relaxed its atoms and its period at a fixed area. It is one model of many possible local structures.", "method": "Plane-wave PAW DFT in our DFT code, with waves that fade out about a cutoff of 510 eV and end at 561, the one k-point (¼, ¼, ¼) and 0.01 eV of Gaussian smearing. The meta-GGA r²SCAN and the screened hybrid HSE06 each relaxed all the atoms, at a fixed lattice. The learned potential PET-MAD, which knows no charge, relaxed 64 starts of the bare defect and 46 with the passivant, and proposed their forms. Rough neutral single points, and then the relaxed states' orbitals, suggested which charges could be stable with the Fermi level between about -0.3 and 5.8 eV on HSE06's scale below. No charge past ±4 was tried, nor past ±2 in a cell that differs from the clean one only by an O atom or an added H. This case is an exception, as its search went on to +5. r²SCAN relaxed the likeliest forms, and any that were built by rule, with the charge +2, +1, 0 or −1 when bare and +5, +4, +3, +2, +1, 0, −1, −2 or −3 with the passivant. In each charge that the bare defect or the passivated one held, it also relaxed any new form among the lowest two that another learned potential found from those forms and 32 or more distortions. For the bare and the passivated defect that search had two rounds, whose starts and forms are counted together, repeats included. The second had more and other distortions, and handed up to twice as many forms to r²SCAN. In the end, in the model of the images, one Gaussian and its dipole were replaced, unless that gave a lower energy, by three Gaussian charges of either sign, at the defect's centre and 4 Å above and below it, which add up to its own and are fitted to the far atoms' potential. The forms were then ranked again. HSE06 relaxed the lowest of them, and further starts. Each charge's lowest state was then solved again with a free spin and a search for lower electronic states. A charge counts only if it stays at the defect, and its periodic images are removed by this study's own solution of Komsa and Pasquarello's model for layered dielectrics. The single points are only of the charges that HSE06 holds. So small a cell can't show a shallow level. A layer's band edges are calculated apart, in the same functional on a k-mesh, and lined up by the potential at its inner atoms. They are the bulk material's, and lack a thin layer's confinement, though a monolayer's are those of the lone sheet. A crystal's have r²SCAN's shift from spin–orbit coupling, which nothing else has, and a glass's lie in the tails of its bands. No energy has vibrations or temperature.", "known_errors": "Against 10 measured activation energies of H₂'s reaction with dangling bonds and of the H's loss, with zero-point terms, HSE06 was 0.35 eV off on average (16% of their size). That missed our marks, but beat predicting no change between like cases. The others' mean misses were: HISS 0.36 eV (17%), r²SCAN 0.39 eV (18%). At the Si and Ge of a channel, its barriers counted from H₂ in the gas were on average 0.33 eV too low (21%), and its energies to free an H atom 0.48 eV too high (18%). Some of the measured barriers count from H₂ dissolved in the oxide, which could move that first error by 0.1 eV (6%) either way. Those are all in Si, SiGe, SiC or SiO₂, and no other material's, passivant's or step's energy was checked. r²SCAN's anharmonic X–H stretches were on average 2.6% from 12 measured ones, some of them on free surfaces. That failed our check, as it did no better between like cases than predicting no change. Against 10 measured levels of dangling bonds at Si and SiC under SiO₂, HSE06 was 0.58 eV off on average (28% of the gap). That failed our check, as it did no better between like cases than predicting no change. On Si its +1/0 levels were on average 0.31 eV too low (28%), and its 0/−1 levels 0.13 eV too high (12%). On SiC those of a C adatom over a second-layer C, which may not be the measured centre, were 2.01 eV too high (62%). Against 46 measured levels of main-group defects in bulk crystals, placed in the middle of such stacks' channels, HSE06 gave a value for 43, and was 0.13 eV off on average (7% of the gap). That missed our marks, but beat predicting no change between like cases. Against 24 measured levels of transition metals placed likewise, HSE06 was 0.18 eV off on average (13% of the gap). That passed our check. Against 9 measured levels in insulators, which are less surely assigned, HSE06 gave a value for 7, and was 0.54 eV off on average (8% of the insulator's calculated gap), mostly too low. That missed our marks, but beat predicting no change between like cases. Against 36 measured valence offsets at insulators, HSE06 was 0.73 eV off on average (36% of their size), mostly too low. That missed our marks, but beat predicting no change between like cases. HSE06's isotropic hyperfine couplings were a median of 22% from 9 measured ones. That missed our marks, but beat predicting no change between like cases. This stack's HSE06 barrier for holes from amorphous HfO₂ into amorphous SiO₂, as a mean over its interfaces, is 0.37 eV (36%) under the median of 2 laboratories' measurements. A 4×4 k-mesh moved r²SCAN's formation energies of seven defects by up to 0.03 eV (about 1%) in a stack on Si that is 12 Å wide, and a Si vacancy's by 0.18 eV (about 5%) in one of 11 Å. The search for forms had one round unless the method says two, and it can miss a lower one, above all in a glass. After one round, a harder search put some charge over 0.1 eV lower in r²SCAN in 18 of 70 random defects, by 0.55 eV on average (19% of those formation energies) and up to 1.3. After two, a third round did so in 8 of 50 others, by 0.47 eV on average (23% of those formation energies) and up to 1.0. A state with fewer than two unpaired electrons had our DFT code's light search for lower electronic states, and its standard one lowered none of 180 such states. In 139 defects, VASP's r²SCAN levels on the same structures differed by 0.02 eV on average (0.8% of the first layer's HSE06 gap). In 73 cases drawn at random, a wider search from another seed found a passivated form over 0.1 eV lower in r²SCAN for 21, by up to 3.44 eV (74% of its binding energy). In 69 cases, VASP's r²SCAN binding energy on the same structures differed by 0.03 eV on average (0.5%).", "notes": ["In HSE06's charge +5 the passivant has left the vacancy's neighbours, and bonds only to O79 and O210. That charge's energies and levels are those of the open vacancy with the passivant beside it.", "In HSE06's charge +4 and +2 the passivated vacancy has moved or spread, by the test that the bare one has. Such a charge's energies and levels include that rearrangement.", "Bare: In HSE06's charge +2 the stack has rebonded well beyond the defect, and an atom over 5 Å away has moved by over 1 Å. Its energy and levels include that rearrangement.", "Bare: No vacancy was annealed. An ionic glass can close up around an ionised one, so charge +2 may reach lower forms, which would raise its levels. In two bulk cells of amorphous IGZO, anneals gained 0.5 to 0.9 eV, though much of that may have been the glass's own ageing.", "With the passivant: In HSE06 these atoms have left their sites in the clean stack, by up to 2.6 Å: in charge +4 and +2, N226 and O79. The energies and levels of such a charge include that rearrangement.", "With the passivant: In charge +5 the atoms ended in different forms in HSE06 and r²SCAN, so part of their difference is one of structure.", "With the passivant: In HSE06's charge +5 and +3 the stack has rebonded well beyond the defect, and an atom over 5 Å away has moved by over 1 Å. Its energy and levels include that rearrangement.", "With the passivant: A level within about 1 eV of an edge of amorphous HfO₂ may be that of a carrier which the glass traps by itself, beside the defect.", "Bare: In HSE06's charge +2 and +1 the atoms that have moved or rebonded reach nearly or right across the cell, so that form may need its own periodic images. "], "conventions": "Edges, levels and orbitals count from each functional's own valence edge of amorphous HfO₂, where that layer comes nearest to the bare defect. A built-in field makes that edge vary with depth, which moves any energy that changes the charge. A binding energy is what it takes to remove the passivant, and a reaction energy is negative where passivation gives energy off. An energy at an edge or at mid-gap has the Fermi level there in amorphous HfO₂, and each defect in its lowest held charge. Atoms keep their numbers in the clean stack, added ones follow those, and z runs across the layers. Each near atom is at its periodic image nearest the defect, so a bond may cross the cell's edge. An IAO charge is an atom's charge in our DFT code's intrinsic atomic orbitals.", "band_edges_eV": {"HSE06": {"amorphous HfO₂": {"valence": 0.0, "conduction": 5.55}, "amorphous SiO₂": {"valence": -0.79, "conduction": 6.68}}, "HISS": {"amorphous HfO₂": {"valence": 0.0, "conduction": 6.36}, "amorphous SiO₂": {"valence": -0.89, "conduction": 7.65}}, "TASK": {"amorphous HfO₂": {"valence": 0.0, "conduction": 5.32}, "amorphous SiO₂": {"valence": -0.8, "conduction": 7.69}}, "r²SCAN": {"amorphous HfO₂": {"valence": 0.0, "conduction": 4.44}, "amorphous SiO₂": {"valence": -0.71, "conduction": 5.66}}}, "binding_energy_eV": {"against a free N atom": {"with both in charge +2": {"HSE06": 1.49, "HISS": 1.27, "r²SCAN": 1.57}, "with both in charge +1": {"HSE06": 4.09, "HISS": 3.97, "r²SCAN": 4.12}, "with both in charge 0": {"HSE06": 6.17, "HISS": 6.33, "r²SCAN": 6.37}, "at the valence edge": {"HSE06": 5.04, "r²SCAN": 2.63}, "at mid-gap": {"HSE06": 3.97, "HISS": 3.36, "r²SCAN": 4.79}, "at the conduction edge": {"HSE06": 9.46, "HISS": 9.75, "r²SCAN": 9.28}}}, "reaction_energy_at_mid-gap_eV": {"exchanging atoms with N₂ molecules": {"r²SCAN": -0.01}, "from NH₃, giving off 3/2 H₂": {"HISS": 2.56, "r²SCAN": 0.98}}, "effect on the gap of amorphous HfO₂": {"bare, it has a deep level in the gap; with the passivant, it has a deep level in the gap, but in charge +5 the passivant has left the vacancy, though the search didn't reach charge +7, which may be lower": ["HSE06", "HISS", "TASK"], "bare, it has a deep level in the gap; with the passivant, it has a deep level in the gap, though the search didn't reach charge +7, which may be lower": ["r²SCAN"]}, "lowest_held_charges_as_the_Fermi_level_rises_through_that_gap": {"bare": {"HSE06": ["+2", "+1", "0"], "HISS": ["+2", "+1", "0"], "TASK": ["+2", "+1", "0"], "r²SCAN": ["+2", "+1", "0"]}, "passivated": {"HSE06": ["+5", "+4", "+1", "0", "−1"], "HISS": ["+5", "+4", "+1", "0", "−1"], "TASK": ["+5", "+4", "+2", "+1", "0", "−1"], "r²SCAN": ["+4", "+2", "+1", "0", "−1"]}}, "charge_transition_levels_eV": {"bare": {"+2/+1": {"HSE06": 3.97, "HISS": 4.58, "TASK": 3.58, "r²SCAN": 3.17}, "+1/0": {"HSE06": 4.3, "HISS": 4.99, "TASK": 3.66, "r²SCAN": 3.54}}, "passivated": {"+5/+4": {"HSE06": 0.73, "HISS": 1.05, "TASK": 0.3, "r²SCAN": -0.1}, "+4/+3, which are never the lowest together in HSE06": {"HSE06": 1.43, "HISS": 2.06, "TASK": 0.67, "r²SCAN": 0.64}, "+4/+2": {"HSE06": 1.41, "HISS": 1.95, "TASK": 0.43, "r²SCAN": 0.53}, "+4/+1": {"HSE06": 1.4, "HISS": 1.93, "TASK": 0.54, "r²SCAN": 0.56}, "+3/+2, which are never the lowest together in HSE06": {"HSE06": 1.38, "HISS": 1.85, "TASK": 0.2, "r²SCAN": 0.42}, "+2/+1, which are never the lowest together in HSE06": {"HSE06": 1.37, "HISS": 1.88, "TASK": 0.74, "r²SCAN": 0.62}, "+1/0": {"HSE06": 2.22, "HISS": 2.64, "TASK": 1.34, "r²SCAN": 1.29}, "0/−1": {"HSE06": 2.26, "HISS": 2.94, "TASK": 1.55, "r²SCAN": 1.54}}}, "agreement_of_the_functionals": {"spread_of_the_binding_energy_at_mid-gap": "1.43 eV, or 36% of HSE06's binding energy", "all_give_the_reaction_with_the_elements_one_sign": false}, "bare_at_mid-gap_in_HSE06": [{"charge": "+2", "net_spin_moment_mu_B": 0, "atoms": [{"atom": "Hf3", "bonds_angstrom": {"O78": 1.948, "O79": 2.04, "O120": 2.052, "O109": 2.082, "O114": 2.196, "O97": 2.702}, "iao_charge": 1.53, "iao_charge_in_the_clean_stack": 1.56}, {"atom": "Hf24", "bonds_angstrom": {"O72": 1.903, "O195": 2.002, "O222": 2.009, "O162": 2.097, "O191": 2.144}, "iao_charge": 1.62, "iao_charge_in_the_clean_stack": 1.61}, {"atom": "Hf6", "bonds_angstrom": {"O107": 2.008, "O171": 2.011, "O119": 2.055, "O98": 2.121, "O79": 2.158, "O191": 2.319}, "iao_charge": 1.58, "iao_charge_in_the_clean_stack": 1.6}, {"atom": "Hf1", "bonds_angstrom": {"O210": 1.917, "O224": 2.027, "O215": 2.038, "O47": 2.053, "O161": 2.28, "O77": 2.319}, "iao_charge": 1.57, "iao_charge_in_the_clean_stack": 1.58}, {"atom": "O43", "bonds_angstrom": {"Hf19": 2.079, "Hf14": 2.103, "Hf35": 2.147}, "bond_angles_degrees": [92.4, 96.5, 151.7], "iao_charge": -0.79, "iao_charge_in_the_clean_stack": -0.81}, {"atom": "O79", "bonds_angstrom": {"Hf3": 2.04, "Hf35": 2.135, "Hf6": 2.158}, "bond_angles_degrees": [95.1, 115.8, 124.6], "iao_charge": -0.77, "iao_charge_in_the_clean_stack": -0.74}, {"atom": "O77", "bonds_angstrom": {"Hf23": 1.974, "Hf33": 2.078, "Hf1": 2.319}, "bond_angles_degrees": [87.4, 95.1, 168.2], "iao_charge": -0.75, "iao_charge_in_the_clean_stack": -0.76}, {"atom": "Hf10", "bonds_angstrom": {"O215": 1.926, "O179": 1.93, "O177": 1.974, "O91": 2.003, "O220": 2.45}, "iao_charge": 1.57, "iao_charge_in_the_clean_stack": 1.6}], "distances_across_the_defect_angstrom": {"Hf3–Hf6": 3.72, "Hf24–Hf6": 3.85, "Hf3–Hf24": 4.4}, "new_bonds_angstrom": {"Hf1–O77": 2.32, "Hf1–O161": 2.28, "Hf3–O97": 2.7, "Hf6–O79": 2.16, "Hf22–O216": 2.67, "Hf23–O58": 2.49}, "broken_bonds_angstrom": {"Hf1–O43": 3.25, "Hf1–O79": 3.95, "Hf6–O77": 3.47, "Hf10–O195": 3.07, "Hf31–O89": 2.85}, "largest_move_of_a_host_atom_angstrom": {"beyond": 1.08}, "localised_orbitals": [{"eV": 5.06, "spin": "both", "filling": 0.0, "share_on_the_near_atoms": 0.52, "largest_shares": {"Hf3": 0.19, "Hf2": 0.05, "Hf6": 0.04, "Hf24": 0.04}}], "included_correction_for_periodic_images_eV": 0.25}], "passivated_in_HSE06": [{"charge": "+5", "net_spin_moment_mu_B": 0, "atoms": [{"atom": "N226", "bonds_angstrom": {"O79": 1.242, "O210": 1.266}, "bond_angles_degrees": [113.6], "iao_charge": 0.37}, {"atom": "Hf1", "bonds_angstrom": {"O224": 1.958, "O215": 1.971, "O47": 2.007, "O77": 2.04, "O210": 2.294, "O161": 2.462}, "iao_charge": 1.59, "iao_charge_in_the_clean_stack": 1.58}, {"atom": "O43", "bonds_angstrom": {"Hf14": 2.081, "Hf19": 2.166, "Hf35": 2.21}, "bond_angles_degrees": [94.1, 95.1, 149.7], "iao_charge": -0.82, "iao_charge_in_the_clean_stack": -0.81}, {"atom": "O79", "bonds_angstrom": {"N226": 1.242, "Hf6": 2.424, "Hf3": 2.496}, "bond_angles_degrees": [105.0, 117.4, 137.1], "iao_charge": -0.34, "iao_charge_in_the_clean_stack": -0.74}, {"atom": "Hf6", "bonds_angstrom": {"O171": 1.959, "O119": 1.977, "O107": 2.019, "O98": 2.063, "O79": 2.424, "O191": 2.491}, "iao_charge": 1.57, "iao_charge_in_the_clean_stack": 1.6}, {"atom": "O77", "bonds_angstrom": {"Hf1": 2.04, "Hf23": 2.073, "Hf33": 2.101}, "bond_angles_degrees": [92.5, 98.4, 156.5], "iao_charge": -0.72, "iao_charge_in_the_clean_stack": -0.76}, {"atom": "Hf35", "bonds_angstrom": {"O160": 2.035, "O171": 2.044, "O108": 2.049, "O224": 2.06, "O184": 2.18, "O43": 2.21}, "iao_charge": 1.55, "iao_charge_in_the_clean_stack": 1.5}], "new_bonds_angstrom": {"Hf1–O77": 2.04, "Hf1–O161": 2.46, "Hf3–O64": 2.26, "Hf3–O97": 2.16, "Hf6–O79": 2.42, "Hf15–O115": 2.83, "Hf22–O216": 2.33, "Hf23–O58": 2.41, "Hf35–O184": 2.18, "Hf37–O186": 2.51, "O79–N226": 1.24, "O210–N226": 1.27}, "broken_bonds_angstrom": {"Hf1–O43": 3.21, "Hf1–O79": 3.88, "Hf6–O77": 3.78, "Hf35–O79": 3.47}, "largest_move_of_a_host_atom_angstrom": {"within 5 Å": 1.19, "beyond": 1.08}, "localised_orbitals": [{"eV": 1.85, "spin": "both", "filling": 0.0, "share_on_the_near_atoms": 0.96, "largest_shares": {"N226": 0.5, "O79": 0.22, "O210": 0.16}}], "included_correction_for_periodic_images_eV": 1.07}, {"charge": "+4", "net_spin_moment_mu_B": 1, "atoms": [{"atom": "N226", "bonds_angstrom": {"O79": 1.336, "O210": 1.355, "Hf35": 2.58}, "bond_angles_degrees": [112.2, 121.5, 126.4], "iao_charge": 0.1}, {"atom": "Hf1", "bonds_angstrom": {"O224": 1.952, "O215": 1.977, "O47": 2.014, "O77": 2.119, "O210": 2.223, "O161": 2.42}, "iao_charge": 1.61, "iao_charge_in_the_clean_stack": 1.58}, {"atom": "O43", "bonds_angstrom": {"Hf14": 2.079, "Hf19": 2.106, "Hf35": 2.189}, "bond_angles_degrees": [94.7, 96.9, 150.8], "iao_charge": -0.8, "iao_charge_in_the_clean_stack": -0.81}, {"atom": "O79", "bonds_angstrom": {"N226": 1.336, "Hf3": 2.277, "Hf6": 2.314}, "bond_angles_degrees": [100.2, 103.8, 126.8], "iao_charge": -0.48, "iao_charge_in_the_clean_stack": -0.74}, {"atom": "Hf6", "bonds_angstrom": {"O171": 1.963, "O119": 2.014, "O107": 2.02, "O98": 2.093, "O79": 2.314, "O191": 2.377}, "iao_charge": 1.58, "iao_charge_in_the_clean_stack": 1.6}, {"atom": "O77", "bonds_angstrom": {"Hf23": 2.033, "Hf33": 2.093, "Hf1": 2.119}, "bond_angles_degrees": [91.3, 97.2, 161.1], "iao_charge": -0.73, "iao_charge_in_the_clean_stack": -0.76}, {"atom": "Hf35", "bonds_angstrom": {"O171": 2.03, "O160": 2.039, "O108": 2.051, "O224": 2.058, "O43": 2.189, "O184": 2.459, "N226": 2.58}, "iao_charge": 1.53, "iao_charge_in_the_clean_stack": 1.5}], "new_bonds_angstrom": {"Hf1–O77": 2.12, "Hf1–O161": 2.42, "Hf3–O64": 2.36, "Hf3–O97": 2.22, "Hf6–O79": 2.31, "Hf22–O216": 2.42, "Hf23–O58": 2.4, "Hf35–O184": 2.46, "Hf35–N226": 2.58, "Hf37–O186": 2.53, "O79–N226": 1.34, "O210–N226": 1.35}, "broken_bonds_angstrom": {"Hf1–O43": 3.19, "Hf1–O79": 4.2, "Hf6–O77": 3.69, "Hf35–O79": 3.47}, "largest_move_of_a_host_atom_angstrom": {"within 5 Å": 1.45, "beyond": 0.5}, "hirshfeld_spins": {"N226": 0.58, "O210": 0.16, "O79": 0.16}, "hyperfine_couplings_MHz": [{"atom": "N226", "isotope": "N-14", "isotropic": 47.0, "principal_values": [5.4, 7.0, 128.8]}, {"atom": "O210", "isotope": "O-17", "isotropic": -18.1, "principal_values": [-72.6, 8.0, 10.4]}, {"atom": "O79", "isotope": "O-17", "isotropic": -15.1, "principal_values": [-70.1, 10.9, 13.8]}, {"atom": "Hf3", "isotope": "Hf-177", "isotropic": 8.2, "principal_values": [6.0, 6.8, 11.6]}], "localised_orbitals": [{"eV": -0.18, "spin": "up", "filling": 1.0, "share_on_the_near_atoms": 0.93, "largest_shares": {"N226": 0.44, "O210": 0.2, "O79": 0.19}}, {"eV": 3.29, "spin": "down", "filling": 0.0, "share_on_the_near_atoms": 0.93, "largest_shares": {"N226": 0.49, "O79": 0.14, "O210": 0.13}}], "included_correction_for_periodic_images_eV": 0.56}, {"charge": "+3", "net_spin_moment_mu_B": 0, "atoms": [{"atom": "N226", "bonds_angstrom": {"O107": 1.416, "O195": 1.45, "Hf24": 2.277, "Hf20": 2.339, "Hf3": 2.74}, "iao_charge": -0.2}, {"atom": "Hf1", "bonds_angstrom": {"O210": 1.918, "O224": 2.044, "O47": 2.049, "O215": 2.069, "O161": 2.254, "O77": 2.284}, "iao_charge": 1.58, "iao_charge_in_the_clean_stack": 1.58}, {"atom": "O43", "bonds_angstrom": {"Hf19": 2.105, "Hf14": 2.105, "Hf35": 2.161}, "bond_angles_degrees": [91.4, 95.7, 151.3], "iao_charge": -0.8, "iao_charge_in_the_clean_stack": -0.81}, {"atom": "O79", "bonds_angstrom": {"Hf3": 2.036, "Hf6": 2.118, "Hf35": 2.122}, "bond_angles_degrees": [96.0, 119.6, 125.2], "iao_charge": -0.76, "iao_charge_in_the_clean_stack": -0.74}, {"atom": "Hf6", "bonds_angstrom": {"O98": 2.013, "O171": 2.037, "O119": 2.04, "O79": 2.118, "O107": 2.131, "O191": 2.234}, "iao_charge": 1.57, "iao_charge_in_the_clean_stack": 1.6}, {"atom": "O77", "bonds_angstrom": {"Hf23": 1.986, "Hf33": 2.073, "Hf1": 2.284}, "bond_angles_degrees": [87.9, 94.0, 168.4], "iao_charge": -0.76, "iao_charge_in_the_clean_stack": -0.76}, {"atom": "Hf10", "bonds_angstrom": {"O179": 1.924, "O215": 1.937, "O177": 1.962, "O91": 1.995, "O220": 2.52}, "iao_charge": 1.57, "iao_charge_in_the_clean_stack": 1.6}, {"atom": "O195", "bonds_angstrom": {"N226": 1.45, "Hf24": 2.163, "Hf20": 2.227, "Hf33": 2.364}, "bond_angles_degrees": [75.3, 75.8, 94.5, 104.1, 104.4, 146.1], "iao_charge": -0.49, "iao_charge_in_the_clean_stack": -0.82}], "new_bonds_angstrom": {"Hf1–O77": 2.28, "Hf1–O161": 2.25, "Hf3–N226": 2.74, "Hf6–O79": 2.12, "Hf14–O171": 2.52, "Hf20–N226": 2.34, "Hf22–O216": 2.64, "Hf23–O58": 2.53, "Hf24–N226": 2.28, "O107–N226": 1.42, "O195–N226": 1.45}, "broken_bonds_angstrom": {"Hf1–O43": 3.19, "Hf1–O79": 3.86, "Hf6–O77": 3.68, "Hf10–O195": 3.04, "Hf31–O89": 2.92}, "largest_move_of_a_host_atom_angstrom": {"beyond": 1.05}, "localised_orbitals": [{"eV": -0.47, "spin": "both", "filling": 1.0, "share_on_the_near_atoms": 0.87, "largest_shares": {"N226": 0.41, "O107": 0.16, "O195": 0.14}}], "included_correction_for_periodic_images_eV": 0.66}, {"charge": "+2", "net_spin_moment_mu_B": 1, "atoms": [{"atom": "N226", "bonds_angstrom": {"O79": 1.337, "Hf3": 2.15, "Hf35": 2.224, "Hf1": 2.768}, "bond_angles_degrees": [76.6, 81.3, 124.6, 125.2, 125.7, 130.6], "iao_charge": -0.32}, {"atom": "O79", "bonds_angstrom": {"N226": 1.337, "Hf3": 2.254, "Hf6": 2.268}, "bond_angles_degrees": [68.1, 116.6, 140.9], "iao_charge": -0.41, "iao_charge_in_the_clean_stack": -0.74}, {"atom": "Hf1", "bonds_angstrom": {"O210": 1.898, "O224": 1.985, "O47": 2.002, "O215": 2.119, "O43": 2.271, "N226": 2.768}, "iao_charge": 1.58, "iao_charge_in_the_clean_stack": 1.58}, {"atom": "Hf35", "bonds_angstrom": {"O108": 1.967, "O171": 1.97, "O160": 2.053, "O224": 2.057, "N226": 2.224, "O43": 2.616}, "iao_charge": 1.49, "iao_charge_in_the_clean_stack": 1.5}], "new_bonds_angstrom": {"Hf1–N226": 2.77, "Hf3–O64": 2.72, "Hf3–O97": 2.41, "Hf3–N226": 2.15, "Hf6–O79": 2.27, "Hf35–N226": 2.22, "O79–N226": 1.34}, "broken_bonds_angstrom": {"Hf1–O79": 3.78, "Hf35–O79": 3.18}, "largest_move_of_a_host_atom_angstrom": {"within 5 Å": 1.75, "beyond": 0.26}, "hirshfeld_spins": {"N226": 0.55, "O79": 0.26}, "hyperfine_couplings_MHz": [{"atom": "O79", "isotope": "O-17", "isotropic": -32.6, "principal_values": [-126.3, 12.4, 16.1]}, {"atom": "N226", "isotope": "N-14", "isotropic": 30.0, "principal_values": [-4.4, -1.9, 96.4]}, {"atom": "Hf35", "isotope": "Hf-177", "isotropic": 31.0, "principal_values": [26.7, 27.0, 39.3]}, {"atom": "O210", "isotope": "O-17", "isotropic": -7.5, "principal_values": [-17.7, -2.5, -2.3]}], "localised_orbitals": [{"eV": -0.28, "spin": "up", "filling": 1.0, "share_on_the_near_atoms": 0.84, "largest_shares": {"N226": 0.38, "O79": 0.21, "O78": 0.1}}, {"eV": -0.05, "spin": "up", "filling": 1.0, "share_on_the_near_atoms": 0.91, "largest_shares": {"N226": 0.43, "O79": 0.25, "O210": 0.07}}, {"eV": 0.01, "spin": "down", "filling": 1.0, "share_on_the_near_atoms": 0.9, "largest_shares": {"N226": 0.43, "O79": 0.23, "O78": 0.07}}, {"eV": 3.16, "spin": "down", "filling": 0.0, "share_on_the_near_atoms": 0.95, "largest_shares": {"N226": 0.49, "O79": 0.22}}], "included_correction_for_periodic_images_eV": 0.13}, {"charge": "+1", "net_spin_moment_mu_B": 0, "atoms": [{"atom": "N226", "bonds_angstrom": {"O107": 1.493, "Hf6": 2.121, "Hf3": 2.269, "Hf24": 2.282}, "bond_angles_degrees": [69.5, 98.3, 111.0, 116.7, 124.0, 128.1], "iao_charge": -0.62}], "new_bonds_angstrom": {"Hf3–N226": 2.27, "Hf6–N226": 2.12, "Hf24–N226": 2.28, "O107–N226": 1.49}, "largest_move_of_a_host_atom_angstrom": {"within 5 Å": 0.61, "beyond": 0.12}, "localised_orbitals": [{"eV": -0.25, "spin": "both", "filling": 1.0, "share_on_the_near_atoms": 0.69, "largest_shares": {"N226": 0.37, "O107": 0.13}}, {"eV": 0.31, "spin": "both", "filling": 1.0, "share_on_the_near_atoms": 0.9, "largest_shares": {"N226": 0.46, "O107": 0.18}}], "included_correction_for_periodic_images_eV": 0.03}, {"charge": "0", "net_spin_moment_mu_B": 1, "atoms": [{"atom": "N226", "bonds_angstrom": {"Hf3": 2.128, "Hf6": 2.144, "Hf24": 2.187}, "bond_angles_degrees": [104.5, 124.6, 129.5], "iao_charge": -0.71}], "new_bonds_angstrom": {"Hf3–N226": 2.13, "Hf6–N226": 2.14, "Hf24–N226": 2.19}, "largest_move_of_a_host_atom_angstrom": {"within 5 Å": 0.1, "beyond": 0.05}, "hirshfeld_spins": {"N226": 0.72}, "hyperfine_couplings_MHz": [{"atom": "N226", "isotope": "N-14", "isotropic": 20.1, "principal_values": [-17.1, -16.7, 94.1]}, {"atom": "O107", "isotope": "O-17", "isotropic": -17.3, "principal_values": [-42.6, -4.6, -4.5]}, {"atom": "O191", "isotope": "O-17", "isotropic": -17.1, "principal_values": [-23.9, -14.0, -13.6]}, {"atom": "Hf3", "isotope": "Hf-177", "isotropic": -21.7, "principal_values": [-23.2, -22.3, -19.8]}], "localised_orbitals": [{"eV": -0.12, "spin": "up", "filling": 1.0, "share_on_the_near_atoms": 0.67, "largest_shares": {"N226": 0.36, "O79": 0.14, "O119": 0.06}}, {"eV": 0.03, "spin": "up", "filling": 1.0, "share_on_the_near_atoms": 0.53, "largest_shares": {"N226": 0.24, "O107": 0.2, "O97": 0.11, "O78": 0.06}}, {"eV": 0.22, "spin": "down", "filling": 1.0, "share_on_the_near_atoms": 0.79, "largest_shares": {"N226": 0.45, "O107": 0.11}}, {"eV": 3.39, "spin": "down", "filling": 0.0, "largest_shares": {"N226": 0.62}}], "included_correction_for_periodic_images_eV": 0.0}, {"charge": "−1", "net_spin_moment_mu_B": 0, "atoms": [{"atom": "N226", "bonds_angstrom": {"Hf3": 1.981, "Hf24": 2.075, "Hf6": 2.088}, "bond_angles_degrees": [105.4, 122.6, 127.9], "iao_charge": -0.92}], "new_bonds_angstrom": {"Hf3–N226": 1.98, "Hf6–N226": 2.09, "Hf24–N226": 2.08}, "largest_move_of_a_host_atom_angstrom": {"within 5 Å": 0.12, "beyond": 0.09}, "localised_orbitals": [{"eV": 0.32, "spin": "both", "filling": 1.0, "share_on_the_near_atoms": 0.49, "largest_shares": {"N226": 0.32, "O78": 0.18, "O97": 0.1}}, {"eV": 0.44, "spin": "both", "filling": 1.0, "share_on_the_near_atoms": 0.76, "largest_shares": {"N226": 0.44, "O107": 0.09, "O119": 0.07}}, {"eV": 1.26, "spin": "both", "filling": 1.0, "share_on_the_near_atoms": 0.92, "largest_shares": {"N226": 0.58, "O107": 0.1}}], "included_correction_for_periodic_images_eV": 0.05, "near_atoms_angstrom": {"N226": [0.07, 0.06, -0.02], "Hf3": [-1.45, 0.97, -0.91], "Hf6": [0.68, -1.87, -0.52], "Hf24": [0.8, 0.39, 1.9], "O191": [0.54, -1.7, 1.83], "O107": [1.61, -0.75, -2.01], "O79": [-2.52, -0.76, -0.78], "O195": [2.69, 0.96, 0.58], "O109": [0.09, 2.48, -1.55], "O222": [0.67, 2.4, 1.6], "O120": [-0.91, 0.39, -2.85], "O114": [-1.95, 2.29, 0.82], "O162": [-1.0, 0.61, 2.9], "Hf20": [1.75, 2.7, -0.21], "O77": [2.76, -1.81, 0.12], "O171": [-0.57, -2.55, -2.12], "Hf38": [1.09, -3.09]}}], "higher_forms_with_the_passivant": {"charge +5": {"HSE06": [{"eV_higher": 0.05, "net_spin_moment_mu_B": 0, "new_bonds_angstrom": {"Hf1–O77": 2.03, "Hf1–O161": 2.42, "Hf3–O64": 2.21, "Hf3–O97": 2.13, "Hf6–O79": 2.41, "Hf22–O216": 2.35, "Hf23–O58": 2.38, "Hf35–O184": 2.24, "Hf37–O186": 2.51, "O79–N226": 1.24, "O210–N226": 1.25}, "broken_bonds_angstrom": {"Hf1–O43": 3.24, "Hf1–O79": 4.15, "Hf6–O77": 3.69, "Hf35–O79": 3.63}}]}, "charge +4": {"HSE06": [{"eV_higher": 0.11, "net_spin_moment_mu_B": 1, "new_bonds_angstrom": {"Hf1–O77": 2.13, "Hf1–O161": 2.53, "Hf3–O64": 2.39, "Hf3–O97": 2.27, "Hf6–O79": 2.3, "Hf22–O216": 2.36, "Hf23–O58": 2.45, "Hf35–O184": 2.21, "Hf37–O186": 2.52, "O79–N226": 1.35, "O210–N226": 1.38}, "broken_bonds_angstrom": {"Hf1–O43": 3.17, "Hf1–O79": 3.81, "Hf6–O77": 3.86, "Hf35–O79": 3.38}}], "r²SCAN": [{"eV_higher": 0.1, "net_spin_moment_mu_B": 1, "new_bonds_angstrom": {"Hf1–O77": 2.14, "Hf1–O161": 2.57, "Hf3–O64": 2.41, "Hf3–O97": 2.27, "Hf6–O79": 2.3, "Hf22–O216": 2.35, "Hf23–O58": 2.45, "Hf35–O184": 2.22, "Hf37–O186": 2.53, "O79–N226": 1.37, "O210–N226": 1.4}, "broken_bonds_angstrom": {"Hf1–O43": 3.16, "Hf1–O79": 3.8, "Hf6–O77": 3.85, "Hf35–O79": 3.36, "Hf37–O184": 3.48}}, {"eV_higher": 0.26, "net_spin_moment_mu_B": 1, "new_bonds_angstrom": {"Hf1–O77": 2.42, "Hf1–O161": 2.36, "Hf3–O64": 2.28, "Hf3–O97": 2.27, "Hf6–O79": 2.23, "Hf20–N226": 2.84, "Hf22–O216": 2.39, "Hf23–O58": 2.44, "Hf24–N226": 2.41, "Hf35–O184": 2.21, "Hf37–O186": 2.57, "O79–N226": 1.36, "O107–N226": 1.36}, "broken_bonds_angstrom": {"Hf1–O43": 3.18, "Hf1–O79": 4.4, "Hf6–O77": 3.84, "Hf31–O89": 2.85, "Hf35–O79": 3.79, "Hf37–O184": 3.46, "Hf38–O107": 2.88}}, {"eV_higher": 0.53, "net_spin_moment_mu_B": 1, "new_bonds_angstrom": {"Hf1–O77": 2.15, "Hf1–O161": 2.48, "Hf3–O64": 2.41, "Hf3–O97": 2.25, "Hf6–O79": 2.39, "Hf22–O216": 2.34, "Hf23–O58": 2.41, "Hf35–O184": 2.23, "Hf36–N226": 2.23, "Hf37–O186": 2.54, "O79–N226": 1.38, "O210–N226": 1.31}, "broken_bonds_angstrom": {"Hf1–O43": 3.15, "Hf1–O79": 3.74, "Hf6–O77": 3.81, "Hf35–O79": 3.37, "Hf36–O210": 2.85, "Hf37–O184": 3.47}}]}, "charge +3": {"HSE06": [{"eV_higher": 0.07, "net_spin_moment_mu_B": 0, "new_bonds_angstrom": {"Hf1–O77": 2.42, "Hf1–O161": 2.33, "Hf3–O64": 2.44, "Hf3–O97": 2.46, "Hf6–O79": 2.15, "Hf20–N226": 2.83, "Hf22–O216": 2.48, "Hf23–O58": 2.46, "Hf24–N226": 2.31, "Hf35–O184": 2.25, "Hf37–O186": 2.58, "O79–N226": 1.46, "O107–N226": 1.46}, "broken_bonds_angstrom": {"Hf1–O43": 3.19, "Hf1–O79": 4.28, "Hf6–O77": 3.72, "Hf31–O89": 2.87, "Hf35–O79": 3.63}}], "r²SCAN": [{"eV_higher": 0.02, "net_spin_moment_mu_B": 2, "new_bonds_angstrom": {"Hf1–O161": 2.37, "Hf3–O64": 2.35, "Hf3–O97": 2.18, "Hf6–N226": 2.41, "Hf22–O216": 2.53, "Hf23–O58": 2.51, "O79–N226": 1.25}, "broken_bonds_angstrom": {"Hf1–O43": 3.13, "Hf1–O79": 3.35}}, {"eV_higher": 0.25, "net_spin_moment_mu_B": 0, "new_bonds_angstrom": {"Hf1–O161": 2.42, "Hf3–O64": 2.36, "Hf3–O97": 2.26, "Hf6–N226": 2.36, "Hf22–O216": 2.53, "Hf23–O58": 2.53, "O79–N226": 1.24}, "broken_bonds_angstrom": {"Hf1–O43": 3.1, "Hf1–O79": 3.42}}, {"eV_higher": 0.34, "net_spin_moment_mu_B": 0, "new_bonds_angstrom": {"Hf1–O77": 2.33, "Hf1–O161": 2.27, "Hf3–N226": 2.73, "Hf6–O79": 2.13, "Hf14–O171": 2.56, "Hf20–N226": 2.23, "Hf22–O216": 2.52, "Hf23–O58": 2.54, "Hf24–N226": 2.12, "O195–N226": 1.48, "O222–N226": 1.49}, "broken_bonds_angstrom": {"Hf1–O43": 3.28, "Hf1–O79": 3.99, "Hf6–O77": 3.39, "Hf10–O195": 2.98, "Hf20–O222": 2.93, "Hf33–O195": 2.87}}]}, "charge +2": {"r²SCAN": [{"eV_higher": 0.07, "net_spin_moment_mu_B": 1, "new_bonds_angstrom": {"Hf3–N226": 2.36, "Hf6–N226": 2.2, "Hf24–N226": 2.47, "O107–N226": 1.38}}, {"eV_higher": 3.04, "net_spin_moment_mu_B": 1, "new_bonds_angstrom": {"Hf1–O77": 2.29, "Hf1–O161": 2.31, "Hf3–O97": 2.4, "Hf6–O79": 2.13, "Hf14–O171": 2.53, "Hf20–N226": 2.27, "Hf23–O58": 2.52, "Hf24–N226": 2.24, "O107–N226": 1.43, "O195–N226": 1.5}, "broken_bonds_angstrom": {"Hf1–O43": 3.11, "Hf1–O79": 3.9, "Hf6–O77": 3.69, "Hf10–O195": 2.86}}]}, "charge +1": {"r²SCAN": [{"eV_higher": 0.29, "net_spin_moment_mu_B": 0, "new_bonds_angstrom": {"Hf1–N226": 2.28, "Hf3–N226": 2.1, "Hf6–O79": 2.19, "Hf35–N226": 2.14, "O79–N226": 1.51}, "broken_bonds_angstrom": {"Hf1–O79": 3.44, "Hf35–O79": 3.14}}, {"eV_higher": 0.67, "net_spin_moment_mu_B": 0, "new_bonds_angstrom": {"Hf3–N226": 2.25, "Hf6–O79": 2.25, "Hf6–N226": 2.35, "Hf9–O100": 2.56, "Hf24–N226": 2.14, "Hf39–O105": 2.33, "O195–N226": 1.52}, "broken_bonds_angstrom": {"Hf1–O79": 3.11, "Hf9–O204": 3.02, "Hf10–O195": 3.03, "Hf11–O69": 3.09, "Hf17–O78": 2.98, "Hf28–O89": 3.17}}, {"eV_higher": 0.78, "net_spin_moment_mu_B": 0, "new_bonds_angstrom": {"Hf3–N226": 2.04, "Hf6–N226": 2.15, "O79–N226": 1.52}}, {"eV_higher": 0.98, "net_spin_moment_mu_B": 2, "new_bonds_angstrom": {"Hf3–N226": 2.2, "Hf6–N226": 2.34, "Hf24–N226": 2.28}}]}, "charge 0": {"r²SCAN": [{"eV_higher": 0.39, "net_spin_moment_mu_B": 1, "new_bonds_angstrom": {"Hf1–O77": 2.39, "Hf1–O161": 2.35, "Hf3–N226": 2.17, "Hf6–O79": 2.14, "Hf6–N226": 2.37, "Hf20–N226": 2.44, "Hf23–O58": 2.53, "Hf24–N226": 2.13}, "broken_bonds_angstrom": {"Hf1–O43": 3.11, "Hf1–O79": 3.62, "Hf6–O77": 3.5, "Hf20–O69": 2.85}}]}, "charge −1": {"r²SCAN": [{"eV_higher": 0.39, "net_spin_moment_mu_B": 0, "new_bonds_angstrom": {"Hf1–O77": 2.38, "Hf1–O161": 2.39, "Hf3–N226": 2.02, "Hf6–O79": 2.13, "Hf6–N226": 2.37, "Hf20–N226": 2.31, "Hf23–O58": 2.56, "Hf24–N226": 2.06}, "broken_bonds_angstrom": {"Hf1–O43": 3.12, "Hf1–O79": 3.63, "Hf6–O77": 3.45, "Hf20–O69": 2.98}}]}}, "charges_tried_and_not_held_with_the_passivant": {"r²SCAN": {"−2": "an electron lay in the stack's own empty states, wholly or in part", "−3": "an electron lay in the stack's own empty states, wholly or in part"}}, "run_times": ["r²SCAN relaxation in our DFT code, 16 runs (224 to 225 atoms): 95 to 546 s each on 16 vCPUs (AMD EPYC, Intel Xeon).", "search of the defect's forms with the learned potential PET-MAD, 4 runs (224 to 225 atoms): 235 to 421 s each on 16 vCPUs (AMD EPYC).", "r²SCAN single point with a search for lower states in our DFT code, 4 runs (224 to 225 atoms): 203 to 533 s each on 16 vCPUs (AMD EPYC).", "r²SCAN rough single points on the proposed forms in our DFT code, 5 runs (224 to 225 atoms): 100 to 277 s each on 16 vCPUs (AMD EPYC, AMD EPYC 9755, Intel Xeon).", "relaxations with a learned potential, and not DFT, 19 runs (224 to 225 atoms): 6 to 27 s each on one shared H100.", "HSE06 relaxation in our DFT code (225 atoms): 633 s on 16 vCPUs (AMD EPYC).", "HSE06 single point with a search for lower states in our DFT code, 4 runs (224 to 225 atoms): 45 to 57 s each on one H200.", "HSE06 relaxation in our DFT code, 5 runs (224 atoms): 17 to 53 s each on one H200.", "r²SCAN relaxation in our DFT code, 45 runs (225 atoms): 12 to 34 s each on one H100.", "r²SCAN single point with a search for lower states in our DFT code, 8 runs (225 atoms): 14 to 22 s each on one H100.", "HSE06 relaxation in our DFT code, 11 runs (225 atoms): 19 to 38 s each on one H100.", "HSE06 single point with a search for lower states in our DFT code, 8 runs (225 atoms): 45 to 53 s each on one H100.", "HISS single point with a search for lower states in our DFT code, 4 runs (224 to 225 atoms): 59 to 75 s each on one H200.", "TASK single point with a search for lower states in our DFT code, 4 runs (224 to 225 atoms): 191 to 568 s each on 16 vCPUs (AMD EPYC).", "HISS single point with a search for lower states in our DFT code, 7 runs (225 atoms): 60 to 70 s each on one H100.", "TASK single point with a search for lower states in our DFT code, 7 runs (225 atoms): 15 to 22 s each on one H100."]}